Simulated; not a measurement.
{"formula": "LiHSO4", "space_group": "P2_1/c", "property": "band gap under pressure", "method": {"name": "r²SCAN+rVV10, from cells of slightly less and more volume with the shape and atoms relaxed, at 0 K", "program": "dft", "known_error": "In our tests of r²SCAN on nine mostly stiff crystals without moments, the gap's dE/d ln V was on average 1.0 eV from the measured one and its dE/dP 7 meV per GPa, though a soft crystal's error per GPa can be many times that."}, "notes": ["Its molecules, chains or layers are only weakly bound to one another, so the modulus, and any slope per GPa, is rough.", "The remaining notes are on the crystal's structure and ground state.", "The gap in r²SCAN+rVV10 is typically 20 to 30% too narrow, by our tests."], "values": {"gap_slope_with_pressure_meV_per_GPa": 118, "gap_slope_with_log_volume_eV": -2.52, "least_direct_gap_slope_with_log_volume_eV": -2.91, "hydrostatic_bulk_modulus_GPa": 21.4}, "structure": {"cell": {"a": 4.928, "b": 7.199, "c": 8.564, "beta": 92.77}, "sites": [["Li", "4e", 0.0128, 0.1978, 0.0047], ["H", "4e", 0.3426, 0.6165, 0.2684], ["S", "4e", 0.2901, 0.5164, 0.7887], ["O", "4e", 0.1793, 0.5083, 0.6265], ["O", "4e", 0.1937, 0.1336, 0.3825], ["O", "4e", 0.2506, 0.7001, 0.8582], ["O", "4e", 0.3955, 0.0024, 0.7165]], "relaxed_in": "r²SCAN+rVV10", "starting_structure": "a calculated one from the Materials Project"}, "ground_state": {"method": "r²SCAN+rVV10", "program": "dft", "energy_above_hull_meV_per_atom": 0, "band_gap_eV": 6.91, "magnetic_order": "none"}, "notes_on_the_results": {"notes": ["With 2% less and more volume (steps of 0.02 in ln V), and the shape and atoms relaxed, the pressure changes by +0.46 and −0.40 GPa, which is a bulk modulus of 21.4 GPa. Each 1% of volume changes a by 0.71%, b by 0.22% and c by 0.05%, and the angles too.", "The r²SCAN+rVV10 gap changes by +50 meV when squeezed and by −51 meV when stretched, so dE/d ln V is −2.52 eV and dE/dP is 118.1 meV per GPa.", "The least direct gap changes by +59 meV when squeezed and by −57 meV when stretched, so its dE/d ln V is −2.91 eV and its dE/dP is 136.2 meV per GPa."]}, "run_times": {"this_property": ["r²SCAN+rVV10 relaxation in a fixed cell, 9 runs (28 atoms, 144 k-points): from 15 s (1 step) to 48 s (6 steps) on 16 vCPUs (AMD EPYC), summing to 4.3 min.", "r²SCAN+rVV10 single point with band energies, 3 runs (28 atoms): from 9 s (36 k-points, bands at 55 k-points) to 12 s (36 k-points, bands at 56 k-points) on 16 vCPUs (AMD EPYC), summing to 32 s.", "Together these used 78 vCPU-minutes."]}}